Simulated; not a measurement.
{"formula": "Ti2FeIr", "space_group": "P4/mmm", "property": "magnetic ground state among collinear orders", "method": {"name": "r²SCAN", "program": "dft", "known_error": "On metals of V to Ni other than oxides and halides in our tests, it told rightly whether a magnet has a net moment or is an antiferromagnet in 82 of 96, made strong magnets' net moments 14% too large on average, and gave moments to 13 of 22 that have no magnetic order. Its competing phases and elements may have used any of our builds. Put on one zero, their energies agreed within 0.13 meV per atom in nine of ten, but about one magnetic run in fifty ended in another state."}, "notes": ["The moments are spins alone, and a site's is that within a sphere whose radius is about 0.4 of its atom's shortest bond.", "The values with spin–orbit coupling rest on a further run, with no atom moved and the spins started along c. All the others leave it out.", "The polarisation is averaged over about 0.1 eV.", "Moments that are too large can reverse the polarisation's sign, as they do in iron.", "r²SCAN puts the magnetic metals Cr, Fe and Co too low in energy beside many of their compounds, so one that has been made can seem unstable, most of all where that element is among its competing phases.", "In our tests r²SCAN made most magnetic metals' net moments too large, a few by over half. A weak moment can be several times too large, and even a large one may not be real."], "caution": "Some of these results are doubtful; see the notes after them.", "structure": {"cell": {"a": 4.345, "c": 3.024}, "sites": [["Ti", "2e", 0, 0.5, 0.5], ["Fe", "1a", 0, 0, 0], ["Ir", "1c", 0.5, 0.5, 0]], "relaxed_in": "r²SCAN", "starting_structure": "a calculated one from the Open Quantum Materials Database"}, "values": {"magnetic_order": "ferromagnetic", "kind_of_order_is_decided_in_this_method": true, "net_moment_μB_per_formula_unit": 0.85, "magnetisation_T": 0.17, "site_moments_μB": {"Ti": -0.45, "Fe": 2.03, "Ir": 0.18}, "spin_polarisation_at_fermi_level_percent": 45, "with_spin_orbit": {"sizes_of_spin_moments_μB": {"Ti": 0.45, "Fe": 2.03, "Ir": 0.18}, "net_spin_moment_μB_per_formula_unit": 0.88}, "without_it_on_the_same_k_points": {"sizes_of_spin_moments_μB": {"Ti": 0.45, "Fe": 2.03, "Ir": 0.18}, "net_spin_moment_μB_per_formula_unit": 0.86}, "list_of_orders": [{"order": "parallel spins", "energy_meV_per_magnetic_atom": 0}, {"order": "spins opposed in none of the Fe–Fe pairs at 3.02 Å and all at 4.35 Å", "energy_meV_per_magnetic_atom": 53}, {"order": "spins opposed in none of the Fe–Fe pairs at 3.02 Å and 1/4 at 4.35 Å", "energy_meV_per_magnetic_atom": 60}, {"order": "spins opposed in half of the Fe–Fe pairs at 3.02 Å and none at 4.35 Å", "energy_meV_per_magnetic_atom": 67}, {"order": "spins opposed in all of the Fe–Fe pairs at 3.02 Å and none at 4.35 Å", "energy_meV_per_magnetic_atom": 91}]}, "ground_state": {"method": "r²SCAN", "program": "dft", "energy_above_hull_meV_per_atom": 30}, "notes_on_the_results": {"notes": ["By their coarse meshes of k-points, the list's energies can be several meV off.", "The crystal lies 30 meV per atom above another structure of this formula, one from the Materials Project in space group Fm-3m.", "The opposed moments on Ti are too small to count in the order's name, and over 0.5 μB they would make it ferrimagnetic.", "This is the lowest state found from 16 collinear starts. The list's distances and energies, per Fe, are from rougher runs with fewer k-points, on the structure relaxed from parallel spins. With the two compared states relaxed and with the full k-points, the best other state lies 55 meV per Fe higher. The list leaves out further states, from +99 up."]}}